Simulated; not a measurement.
{"formula": "Ga3V8Mo4S24", "space_group": "P1", "property": "magnetic ordering temperature, exchange couplings and magnons", "method": {"name": "r²SCAN linear response, with a classical Monte Carlo", "program": "The DFT code and UppASD 6.0.2"}, "notes": ["These values belong to the calculated collinear order, which may well not be the real one, and another order would have others.", "The spins are turned slightly, with all the electrons free to relax, and the energy is mapped on E = −Σ J e·e over pairs of unit vectors, so a positive J favours parallel spins.", "The model leaves out anisotropy, which can hold a collinear order against a small gain.", "The Curie–Weiss temperature is much rougher than an ordering temperature, and can have the wrong sign where couplings compete.", "A coupling's neighbours are the number of such pairs that an atom of its first site has, on average.", "An element's sites are numbered as they come in the structure.", "The remaining notes are on the crystal's structure and ground state.", "r²SCAN can choose the wrong magnetic order, or give one to a crystal that really has none."], "caution": "The crystal's structure or ground state is in some doubt; see the notes after the results.", "structure": {"cell": {"a": 6.846, "b": 9.728, "c": 11.918, "alpha": 113.5, "beta": 106.23, "gamma": 91.01}, "sites": [["Ga", "1a", 0, 0, 0], ["Ga", "1a", 0.3337, 0.33, 0.6655], ["Ga", "1a", 0.6653, 0.6653, 0.3324], ["V", "1a", 0.0733, 0.4641, 0.1417], ["V", "1a", 0.1182, 0.9339, 0.6667], ["V", "1a", 0.2525, 0.6462, 0.5206], ["V", "1a", 0.4534, 0.2721, 0.3315], ["V", "1a", 0.5974, 0.9874, 0.1895], ["V", "1a", 0.7406, 0.129, 0.4748], ["V", "1a", 0.7872, 0.6066, 0.9986], ["V", "1a", 0.932, 0.3221, 0.8559], ["Mo", "1a", 0.1897, 0.5943, 0.9984], ["Mo", "1a", 0.3968, 0.7967, 0.8008], ["Mo", "1a", 0.5328, 0.93, 0.6686], ["Mo", "1a", 0.8559, 0.2586, 0.3312], ["S", "1a", 0.0596, 0.1932, 0.6654], ["S", "1a", 0.0623, 0.6985, 0.6624], ["S", "1a", 0.0704, 0.7108, 0.1753], ["S", "1a", 0.0826, 0.2217, 0.1807], ["S", "1a", 0.234, 0.3697, 0.4829], ["S", "1a", 0.2378, 0.8696, 0.4934], ["S", "1a", 0.2486, 0.3588, 0.9993], ["S", "1a", 0.264, 0.8597, 0.999], ["S", "1a", 0.3909, 0.527, 0.3316], ["S", "1a", 0.4089, 0.0511, 0.8401], ["S", "1a", 0.4132, 0.037, 0.3321], ["S", "1a", 0.4162, 0.5541, 0.8459], ["S", "1a", 0.5602, 0.2, 0.1545], ["S", "1a", 0.5671, 0.7066, 0.1501], ["S", "1a", 0.5849, 0.692, 0.6606], ["S", "1a", 0.6013, 0.1927, 0.666], ["S", "1a", 0.7245, 0.8616, 0.998], ["S", "1a", 0.7366, 0.3752, 0.5079], ["S", "1a", 0.7469, 0.3717, 0.9985], ["S", "1a", 0.7526, 0.8881, 0.5138], ["S", "1a", 0.8934, 0.5349, 0.8216], ["S", "1a", 0.9052, 0.0422, 0.8186], ["S", "1a", 0.9148, 0.0226, 0.3318], ["S", "1a", 0.9282, 0.5235, 0.3305]], "relaxed_in": "r²SCAN", "starting_structure": "a calculated one from the Materials Project"}, "values": {"curie_temperature_K": null, "mean_field_temperature_K": 789, "curie_weiss_temperature_K": 365, "model_keeps_the_order": false, "magnon_bandwidth_meV": null, "mean_spins_with_what_they_induce_μB": {"V1": 0.82, "V2": 1.02, "V3": 1.91, "V4": 0.83, "V5": 0.8, "V6": 0.81, "V7": 0.82, "V8": 0.81, "Mo1": 0.42, "Mo4": 0.41}, "chief_couplings": [{"pair": "V5–Mo4", "distance_Å": 2.75, "neighbours": 1, "spins": "opposed", "J_meV": -65.2}, {"pair": "V6–Mo4", "distance_Å": 2.75, "neighbours": 1, "spins": "opposed", "J_meV": -60.1}, {"pair": "V8–Mo1", "distance_Å": 2.75, "neighbours": 1, "spins": "opposed", "J_meV": -63.8}, {"pair": "V1–Mo1", "distance_Å": 2.76, "neighbours": 1, "spins": "opposed", "J_meV": -62.4}, {"pair": "V7–Mo1", "distance_Å": 2.76, "neighbours": 1, "spins": "opposed", "J_meV": -62.4}, {"pair": "V4–Mo4", "distance_Å": 2.76, "neighbours": 1, "spins": "opposed", "J_meV": -59.4}, {"pair": "V2–V3", "distance_Å": 2.97, "neighbours": 1, "spins": "parallel", "J_meV": 203.2}, {"pair": "V1–V3", "distance_Å": 3.93, "neighbours": 1, "spins": "parallel", "J_meV": 2.9}, {"pair": "V3–V4", "distance_Å": 3.95, "neighbours": 1, "spins": "parallel", "J_meV": 3.0}, {"pair": "V2–V6", "distance_Å": 3.98, "neighbours": 1, "spins": "parallel", "J_meV": 2.4}, {"pair": "V2–V8", "distance_Å": 3.99, "neighbours": 1, "spins": "parallel", "J_meV": 2.5}, {"pair": "V3–Mo4", "distance_Å": 4.01, "neighbours": 1, "spins": "opposed", "J_meV": 1.4}, {"pair": "V5–V6", "distance_Å": 2.96, "neighbours": 1, "spins": "parallel", "J_meV": 31.5}]}, "ground_state": {"method": "r²SCAN", "program": "dft", "energy_above_hull_meV_per_atom": 25, "magnetic_order": "ferrimagnetic", "kind_of_order_is_decided_in_this_method": false}, "notes_on_the_results": {"notes": ["In this calculation it is an insulator, with a gap of 0.43 eV. That is judged on a k-mesh, between whose points so narrow a gap may close. The moment on Mo3 (0.14 μB) counts as induced, and not as a spin. Induced moments are by Hirshfeld's partitioning.", "All of one atom's couplings add up to: V1 +130, V2 +207, V3 +211, V4 +128, V5 +129, V6 +129, V7 +127, V8 +131, Mo1 +184, Mo4 +179 meV. In such a sum each counts as positive where it favours this order. The model fades them out between 7 and 14 Å, and each sum is of the faded ones, though the chief couplings are given whole. Couplings that aren't listed change these sums markedly. In the model, parallel spins lie 73 meV per spin above this order, with the structure held.", "Cooled in UppASD, the model ends in another collinear order, 0.26 meV per spin below this order. That gain is 0.3% of the cooled state's energy. In that state the V3–Mo4 pairs at 4.01 Å that are opposed in this order have a mean cosine of +1.00, and the V3–V4 pairs at 5.84 Å that are parallel in this order have a mean cosine of −1.00.", "In a classical Monte Carlo (UppASD) the cooled state orders at 28 K, against 789 K in mean field. Since that state isn't the collinear order that was calculated, only the mean-field figure, which is nearly the same for both, is given as a value. Many other orders have almost the same energy, and the order in which the simulated sample began may only be frozen in, so the Monte Carlo's figure is an upper bound. In a ferrimagnet the Curie–Weiss temperature describes only the susceptibility far above the transition, and says little about the transition itself.", "The response is on a k-mesh of 45 points, with a smearing of 0.05 eV.", "With the same couplings, quantum spins that all had one S would have mean-field and Curie–Weiss temperatures (S + 1)/S times as large as these classical ones. But the model's moments differ in size, and if the real spins do too, no such factor holds.", "The remaining notes are on the crystal's structure and ground state.", "The magnetic order is undecided, since the lowest states are too close to rank with confidence.", "Without a U, the gap in r²SCAN of a compound with moments on an open d shell can be several times too narrow."]}, "run_times": {"this_property": ["r²SCAN single point (39 atoms, 36 k-points, spin-polarised, light settings): 31 s on 16 vCPUs (AMD EPYC).", "r²SCAN single point with exchange couplings (39 atoms, 45 k-points, spin-polarised): 11 min on 16 vCPUs (Intel Xeon).", "UppASD, classical Heisenberg Monte Carlo temperature scan with the model's ground state (10 spins and 856 couplings per cell, supercells of some thousands of spins): 3.9 min on 2 vCPUs (AMD EPYC).", "Together these used 3.1 vCPU-hours."]}}